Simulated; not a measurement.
{"material": "amorphous Si₆₁Ca₂₀La₁₉ oxide", "nominal_atomic_percent": {"Ca": 7.39, "La": 7.02, "O": 63.03, "Si": 22.55}, "how_its_cells_were_made": "The learned potential PET-MAD-S 1.6 cooled 6 melts of about 101 atoms (starting temperature 3600 to 4300 K) at 79 to 94 K/ps, with its pressure corrected to DFT's, to 45% of their starting temperature, and then to 300 K in a few ps. VASP, in r²SCAN+rVV10 without spin, then relaxed each glass's atoms and volume at 0 K. Springs kept the hot anions from pairing. So fast a quench leaves more disorder than a real glass has, and the composition may really crystallise or unmix.", "cell": "Number 3 of 6. One cell's values scatter about the glass's.", "atoms_in_the_cell": {"Ca": 7, "La": 8, "O": 63, "Si": 22}, "structure": {"method": "A learned potential's quench, last relaxed in r²SCAN+rVV10 by our DFT code.", "cubic_cell_side_angstrom": 11.281, "positions_angstrom": {"Ca": [[3.61, 10.8, 2.38], [2.26, 9.18, 4.89], [4.8, 6.59, 5.43], [7.86, 1.68, 3.25], [6.66, 4.26, 10.92], [9.39, 3.19, 9.59], [0.03, 6.64, 9.56]], "La": [[7.11, 9.58, 4.35], [8.22, 5.2, 5.18], [0.25, 4.63, 4.11], [2.11, 1.03, 6.66], [11.2, 9.23, 7.66], [8.76, 6.67, 1.55], [9.82, 10.2, 1.52], [7.34, 0.25, 8.42]], "O": [[10.56, 6.77, 5.27], [0.55, 8.89, 10.04], [7.4, 1.93, 10.17], [1.37, 7.18, 7.74], [8.87, 10.99, 3.79], [1.25, 1.45, 1.97], [1.12, 4.8, 6.48], [8.95, 4.17, 0.54], [0.23, 4.16, 1.69], [11.21, 11.23, 3.47], [1.48, 10.9, 8.72], [4.85, 8.9, 4.96], [6.31, 2.37, 1.18], [5.19, 8.25, 7.38], [3.7, 2.74, 6.8], [6.41, 11.07, 0.03], [9.17, 10.28, 8.97], [11.02, 6.41, 0.47], [5.93, 6.45, 9.24], [9.85, 0.86, 5.8], [1.75, 6.1, 2.27], [10.84, 4.63, 8.66], [9.75, 2.71, 2.81], [7.08, 8.86, 9.17], [2.77, 10.02, 11.07], [5.41, 4.08, 8.36], [8.66, 1.99, 7.74], [3.84, 1.49, 1.64], [7.81, 4.71, 9.03], [3.43, 10.23, 6.7], [10.15, 3.62, 6.22], [0.98, 2.34, 4.51], [7.97, 2.73, 5.25], [8.43, 0.81, 1.17], [6.18, 10.55, 6.57], [2.44, 0.21, 4.11], [3.18, 7.43, 0.53], [10.66, 2.28, 0.25], [5.96, 10.98, 2.69], [1.93, 2.28, 10.84], [1.92, 4.94, 11.14], [6.19, 5.41, 4.03], [6.64, 5.85, 6.76], [8.16, 7.5, 4.32], [9.52, 7.73, 8.59], [2.6, 8.67, 2.77], [6.45, 5.72, 1.36], [4.28, 6.56, 2.81], [4.92, 9.25, 1.05], [10.2, 8.33, 2.95], [0.45, 10.5, 5.78], [4.25, 3.53, 11.24], [3.53, 5.48, 7.13], [9.01, 8.57, 11.09], [0.59, 2.39, 7.72], [2.88, 3.89, 9.02], [9.67, 9.32, 5.37], [4.54, 8.59, 9.81], [4.7, 3.97, 2.45], [7.5, 9.14, 1.85], [2.43, 6.86, 5.3], [9.53, 5.37, 3.21], [0.54, 11.27, 11.23]], "Si": [[7.17, 1.23, 0.31], [2.05, 6.18, 6.7], [5.72, 8.01, 8.9], [6.3, 10.09, 1.38], [2.74, 3.65, 10.58], [5.46, 5.42, 2.6], [9.15, 2.25, 6.23], [10.28, 10.86, 4.84], [6.55, 5.27, 8.24], [4.68, 2.76, 1.38], [3.89, 3.98, 7.75], [3.82, 8.79, 11.21], [2.95, 7.25, 2.16], [4.85, 9.59, 6.45], [8.74, 8.78, 9.52], [0.9, 5.48, 1.01], [1.37, 10.25, 10.18], [10.05, 3.35, 1.4], [9.76, 7.9, 4.46], [0.82, 1.53, 0.44], [1.17, 1.06, 3.56], [0.11, 3.85, 7.39]]}}, "density": {"method": "The volume that VASP's r²SCAN+rVV10 gave after the learned potential's quench.", "known_error": "It was 4% from the measured density (root mean square) in 45 oxide glasses and dense films.", "g_per_cm3": 3.49}, "thermal_conductivity": {"method": "Calculated by the harmonic theory of Allen and Feldman, in r²SCAN+rVV10 without spin, by our plane-wave PAW DFT code. That relaxed the cell's atoms again at its volume, to 0.003 eV/Å, and found its force constants by perturbation theory, at 500 eV and Γ. They were interpolated to 4×4×4 wavevectors, with the long-ranged forces of the Born charges. A mode's diffusivity sums its couplings to the others by the heat flux, and we gave that sum's delta function a Gaussian's standard deviation of 1.3 meV, which is four spacings of the lower half of the modes. The modes have Bose–Einstein statistics, and the structure is frozen at every temperature. Anharmonicity, the long free paths of sound waves, any electrons' heat and a film's interfaces are left out.", "known_error": "It usually reads low, and it failed its check on films. For about 55 bulk oxide glasses at room temperature, it gave a median 0.8 of the measured value, and 0.65 to 1.1 for eight in ten. About a quarter of those were measured as diffusivities, which we multiplied by our own heat capacities. For 19 oxide and nitride films the median was 0.8 too, but that range was 0.5 to 1.6, and it predicted the changes between one laboratory's films no better than assuming none. In–Zn and In–Ga–Zn oxides read 0.45 to 0.75, and no oxide of Hf or Zr could be checked. Other temperatures are nearly unchecked, and the cold values can be much lower still, as Si₃N₄'s was at 100 K.", "at_300_k_w_per_m_k": 0.67, "along_x_y_and_z_at_300_k_w_per_m_k": [0.67, 0.72, 0.619], "by_temperature_w_per_m_k": {"100 K": 0.364, "150 K": 0.488, "200 K": 0.571, "250 K": 0.628, "300 K": 0.67, "400 K": 0.725, "500 K": 0.759, "600 K": 0.781}}, "dielectric_response": {"method": "Perturbation theory in r²SCAN+rVV10 by our DFT code, on a shifted 2×2×2 mesh, with the ions' part from the harmonic modes at Γ. One soft mode can dominate that part in a cell.", "known_error": "These weren't themselves checked against measurements. In 356 oxide cells both constants were a median 2% above those of a method in VASP, whose static constant erred by about 25% against measured oxides. That one was 1.6 to 1.8 times too high for five of nine films with much La or Zr, and only 0.4 to 0.6 of the four highest measured constants, those of Nb₂O₅, SrTa₂O₆, LaLuO₃ and a bismuth borate.", "electronic_dielectric_constant": 2.8, "static_dielectric_constant": 8.71, "mean_born_charges_e": {"Ca": 2.38, "La": 3.86, "O": -1.87, "Si": 3.21}}, "run_times": ["r²SCAN+rVV10 relaxation, perturbation theory with a field and Allen–Feldman sums in our DFT code (100 atoms): 453 s on 16 vCPUs (AMD EPYC)."]}